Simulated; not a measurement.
{"formula": "GaAlSb2", "space_group": "P-4m2", "property": "a dopant's or impurity's charge states, levels and formation energy", "of": {"defect": "Gd on Al's site"}, "series": ["Guests on Al's site in GaAlSb2 (P-4m2)", "Gd on Al's site in different crystals"], "results": {"r²SCAN+rVV10": {"method": {"name": "r²SCAN+rVV10 supercell at one k-point, searched from several starting structures in PBEsol, with more supplied afterwards, corrected for its size, and set against HSE06's band edges, with the energies of the states that are stable or nearly so from a larger supercell of 96 atoms at four k-points, with the 4f electrons of Gd held in the core, as many as Gd³⁺ has", "program": "VASP 6.6.1 for the supercells and the alignment of the band edges, and our DFT code for the host's permittivities, gap in HSE06 and competing phases, with our own scripts for the search, the relaxations and the size correction", "known_error": "As it's run here, against 16 measured levels of s and p elements on a site (12 in Si or Ge), this method was 0.09 eV off on average, or 7% of the gap (34% at worst), where guessing mid-gap is 31% off. That passed our mark. It gave no value for 2 more. The tests of the method as it's run here weren't blind: the calculation, and our rules for which values count, were refined after results on those cases had been seen, though nothing was fitted to them. Any level at which the 4f shell of Gd gains or loses an electron is missing, and so is any charge that needs one. Formation energies were checked only for 8 interstitial 3d metals in Si, and were 0.43 eV (16%) from measured ones on average, and mostly too low.", "formation_energies": "They are VASP's, all raised by 0.03 eV, which is our DFT code's difference from it on single points at a charge of 0, each with its own elements. That is because VASP's PAW files here are lighter."}, "values": {"host_band_gap_in_HSE06_eV": 1.09, "stable_charges": [0], "transition_levels": [], "formation_energy_with_fermi_level_at_valence_band_top_eV": {"+2": 3.1, "0": 2.47, "-1": 3.79, "-2": 5.58}, "formation_energy_with_fermi_level_in_mid_gap_eV": 2.47, "growth_for_these_energies": {"favours_the_defect": "most", "chemical_potentials_from_elements_at_0_K_eV": {"Gd": -2.44, "Al": -0.1}, "in_equilibrium_with": ["solid AlSb from the Materials Project", "solid GdSb from the Materials Project"]}}, "bader_charges": {"method": "Bader's partition of r²SCAN+rVV10's density in our DFT code, on VASP's structures and spins, in units of e. They are usually much smaller than formal charges.", "by_the_cell's_charge": {"0": {"guest": 1.53, "atom_that_it_replaces": 1.84, "nearest_neighbours": [{"element": "Ga", "count": 2, "mean_charge": 0.2, "in_the_perfect_crystal": 0.4}, {"element": "Al", "count": 1, "mean_charge": 1.64, "in_the_perfect_crystal": 1.84}, {"element": "Sb", "count": 6, "mean_charge": -1.04, "in_the_perfect_crystal": -1.12}]}}}, "second_code": {"method": "Our DFT code repeated the stable states in r²SCAN+rVV10 as single points on VASP's structures and spins, with its own PAW files and its own energies of the elements. It then searched each for a lower electronic state, with the spin free and the atoms held. The structures, the band edges, any change in a larger supercell and any hydrogen-like estimate are taken from the first calculation, so those aren't checked.", "formation_energy_from_the_elements_in_mid_gap": {"VASP_eV": 0.09, "dft_eV": 0.13}, "search_by_charge": {"0": "It found no state more than 0.05 eV lower."}}}, "HSE06": {"method": {"name": "HSE06 supercell at one k-point, with the atoms relaxed from where r²SCAN+rVV10 left them after a search in PBEsol, and from the structures that were supplied afterwards, and corrected for its size, with r²SCAN+rVV10's changes of energy in a larger supercell of 96 atoms at four k-points, with the 4f electrons of Gd held in the core, as many as Gd³⁺ has", "program": "Our DFT code, after the semilocal runs in VASP 6.6.1, with our own scripts for the search, the relaxations and the size correction", "known_error": "As it's run here, against 18 measured levels of s and p elements on a site (13 in Si or Ge), this method was 0.08 eV off on average, or 9% of the gap (36% at worst), and mostly too high, where guessing mid-gap is 32% off. That passed our mark. The tests of the method as it's run here weren't blind: the calculation, and our rules for which values count, were refined after results on those cases had been seen, though nothing was fitted to them. Any level at which the 4f shell of Gd gains or loses an electron is missing, and so is any charge that needs one."}, "values": {"host_band_gap_eV": 1.09, "stable_charges": [0], "transition_levels": []}}, "DD-RSH-CAM": {"method": {"name": "DD-RSH-CAM supercell at one k-point, with the atoms relaxed from where r²SCAN+rVV10 left them after a search in PBEsol, and from the structures that were supplied afterwards, and corrected for its size, with r²SCAN+rVV10's changes of energy in a larger supercell of 96 atoms at four k-points, with the 4f electrons of Gd held in the core, as many as Gd³⁺ has", "program": "Our DFT code, after the semilocal runs in VASP 6.6.1, with our own scripts for the search, the relaxations and the size correction", "known_error": "As it's run here, against 16 measured levels of s and p elements on a site (13 in Si or Ge), this method was 0.10 eV off on average, or 10% of the gap (42% at worst), and mostly too high, where guessing mid-gap is 31% off. That passed our mark. It gave no value for 2 more. The tests of the method as it's run here weren't blind: the calculation, and our rules for which values count, were refined after results on those cases had been seen, though nothing was fitted to them. Any level at which the 4f shell of Gd gains or loses an electron is missing, and so is any charge that needs one."}, "values": {"host_band_gap_eV": 1.16, "stable_charges": [0], "transition_levels": []}}}, "agreement": "The functionals r²SCAN+rVV10, HSE06 and DD-RSH-CAM agree that this defect stays neutral, with no donor or acceptor level. These results aren't independent: they share the structures that were supplied, the hybrids otherwise start from r²SCAN+rVV10's structures and spins, or from each other's, and try no other charge, and r²SCAN+rVV10 takes HSE06's band edges.", "formation_energy_from_the_elements_in_mid_gap": {"about": "The guest comes from its element at 0 K, and any atom that it replaces returns to its own, so no compound limits their chemical potentials. The Fermi level is in the middle of HSE06's gap, and each method has its own lowest charge there. The elements have r²SCAN's structures and magnetic orders in each method, but for weak moments and moves worth under 0.05 eV, and any change that r²SCAN found in a larger supercell is added in each, unless the notes on HSE06 say otherwise. Unless it's noted otherwise, the r²SCAN and rev-vdW-DF2 values are VASP's, shifted by our DFT code's difference from it on single points in r²SCAN. The HSE06 value comes from the same code and supercells as its levels, with no dispersion forces. The rev-vdW-DF2 value comes from single points in VASP on r²SCAN's structures and spins, at each charge within 0.5 eV of the lowest in r²SCAN. HSE06's and rev-vdW-DF2's formation energies haven't been checked against measurements. The 4f electrons of Gd are held in the core, in the metal too, which may move all these values alike by some tenths of an eV.", "r²SCAN+rVV10": {"program": "VASP, shifted towards our DFT code", "charge": 0, "energy_eV": 0.13}, "HSE06": {"program": "our DFT code", "charge": 0, "energy_eV": 0.15, "by_charge_with_fermi_level_at_valence_band_top_eV": {"0": 0.15}}, "rev-vdW-DF2": {"program": "VASP, shifted towards our DFT code", "charge": 0, "energy_eV": 0.16}, "agreement": {"on_the_sign": "they agree", "spread_eV": 0.03, "spread_as_percent_of_the_mean_size": 20}}, "explaining_quantities": {"about": "These are for the first supercell, and the charges that came out stable, except those whose energy is only an estimate. Each functional relaxes from the last one's structure, and stops once it's predicted to gain under 8 meV more (16 in r²SCAN, after its first step), so distances may be a few hundredths of an Å off its own minimum, or still the last one's. One k-point can split bonds that should be equal, by as much as 6% for a soft centre in a narrow gap, and so a splitting of that size doesn't show a real distortion. A guest's move off its site may be false too. Orbitals are Kohn–Sham ones at the supercell's one k-point, which misses the band edges, and count from that functional's own valence-band top with no correction for the cell's charge, so they aren't transition levels. The nearest atoms needn't all be bonded.", "host_band_edges_on_r²SCAN+rVV10's_structure_with_the_mean_potentials_aligned": {"r²SCAN+rVV10": {"valence_band_top_eV": 0.0, "conduction_band_bottom_eV": 0.73}, "HSE06": {"valence_band_top_eV": -0.23, "conduction_band_bottom_eV": 0.86}}, "host_static_permittivity_in_r²SCAN_principal_values": [13.6, 13.6, 13.6], "r²SCAN+rVV10": {"moments_and_shares": "within VASP's atomic spheres", "nearest_atoms_of_the_replaced_atom_Å": {"Sb": [2.66, 2.66, 2.66, 2.66]}, "by_charge": {"0": {"nearest_atoms_Å": {"Ga": [2.96, 2.97], "Sb": [2.96, 2.96, 3.02, 3.22, 3.27, 3.28], "Al": [3.06]}, "guest_off_its_site_Å": 2.31, "largest_move_of_a_host_atom_Å": 0.4, "the_cell's_moment_μB": 0, "highest_filled_orbital": {"eV": -0.08, "percent_on_the_guest": 5}, "lowest_empty_orbital": {"eV": 1.09, "percent_on_the_guest": 37}}}}, "HSE06": {"moments_and_shares": "Hirshfeld's and Voronoi's, in our DFT code", "nearest_atoms_of_the_replaced_atom_Å": {"Sb": [2.65, 2.65, 2.66, 2.66]}, "by_charge": {"0": {"nearest_atoms_Å": {"Sb": [2.95, 2.95, 2.97, 2.97]}, "guest_off_its_site_Å": 0.05, "largest_move_of_a_host_atom_Å": 0.34, "the_cell's_moment_μB": 0, "highest_filled_orbital": {"eV": -0.23, "percent_on_the_guest": 4}, "lowest_empty_orbital": {"eV": 1.67, "percent_on_the_guest": 15}}}}, "DD-RSH-CAM": {"moments_and_shares": "Hirshfeld's and Voronoi's, in our DFT code", "nearest_atoms_of_the_replaced_atom_Å": {"Sb": [2.65, 2.65, 2.65, 2.65]}, "by_charge": {"0": {"nearest_atoms_Å": {"Sb": [2.94, 2.94, 2.95, 2.95]}, "guest_off_its_site_Å": 0.05, "largest_move_of_a_host_atom_Å": 0.33, "the_cell's_moment_μB": 0, "highest_filled_orbital": {"eV": -0.23, "percent_on_the_guest": 4}, "lowest_empty_orbital": {"eV": 1.66, "percent_on_the_guest": 15}}}}}, "structure": {"host": {"relaxed_in": "r²SCAN+rVV10", "relaxed_by": "our DFT code", "cell": {"a": 4.338, "c": 6.129}, "sites": [["Ga", "1a", 0, 0, 0], ["Al", "1c", 0.5, 0.5, 0.5], ["Sb", "2g", 0, 0.5, 0.2487]], "starting_structure": "an ordered model of a disordered alloy, made by putting other elements into a structure from the Materials Project or the Crystallography Open Database and relaxing it with the learned potential PET-OMat"}, "defect_in_r²SCAN+rVV10": {"supercell_vectors_Å": [[-4.338, -8.677, -6.129], [4.338, -8.677, 6.129], [-8.677, 4.338, 6.129]], "the_16_nearest_atoms_from_the_guest_by_charge_Å": {"0": [["Ga", 0.2, -2.36, 1.76], ["Sb", -2.0, -2.17, 0.12], ["Sb", -1.94, 2.23, 0.1], ["Ga", 0.23, 2.4, 1.75], ["Sb", 0.28, 0.01, -3.0], ["Al", 2.61, 0.0, -1.6], ["Sb", 0.32, 0.04, 3.2], ["Sb", 2.46, -2.16, 0.13], ["Sb", 2.47, 2.16, 0.12], ["Sb", -3.71, 0.0, -2.67], ["Ga", -4.05, 2.17, 1.67], ["Al", -1.8, -4.38, -1.31], ["Ga", -4.1, -2.2, 1.73], ["Al", -1.81, 4.44, -1.33], ["Ga", 0.33, -2.16, -4.48], ["Ga", 0.34, 2.18, -4.48]]}}}, "notes": {"on all the methods": ["Charges from +2 to −4 were calculated, in a supercell of 48 atoms whose images lie 11.5 Å apart. There, at one mean-value k-point, away from Γ, VASP relaxed 60 defect structures with PBEsol, and then, with r²SCAN+rVV10, the best at each charge that the defect held. A relaxation stops, often at its first step in the second functional, once it is predicted to gain under 4 meV more in the first or 8 meV in the second (16 after its first step), and that gain is counted. One that runs out of steps may have up to 50 meV left. The size correction (after Kumagai and Oba) uses a static permittivity of 13.6. Of the structures in PBEsol, 24 began from random distortions, at charges of 0 and −1. Where PBEsol left other forms near the best there, the lowest few were relaxed in r²SCAN+rVV10 too. Last, one in PBEsol began from the best structure of a nearby charge. That stage found no clearly lower state that is counted. Since the first supercell's size can decide between close structures, one more of them, at a charge of 0, was relaxed in r²SCAN+rVV10 in a larger one too. No clearly lower state came of that. After all that, one more structure was supplied, since other runs of ours suggested a lower state or a further stable charge. At 0 there was one from an earlier pass of this study's search in PBEsol, at the same charge or the next. That one was relaxed in r²SCAN+rVV10 in the first supercell and, if it was sound there, in the larger one, which decides. At 0 it gave no clearly lower state that is counted in r²SCAN+rVV10.", "The 4f electrons of Gd are held in the core, so any band edge, level or trapping that they would bring is left out.", "An electron that might trap itself beside it wasn't sought.", "Only the nearest neighbours are listed, so longer bonds may be left out.", "Every value leaves out spin–orbit coupling, which in r²SCAN+rVV10 narrows the host's gap by 0.21 eV (28%).", "The host was relaxed with its symmetry kept. On a coarser k-mesh that both codes took, VASP's gap with the supercell's PAW files differs from our DFT code's in HSE06 by +0.032 eV (+2.9%), and in DD-RSH-CAM by +0.132 eV (+11.2%). The conduction-band bottom is set by our DFT code's gap, so depths below it from VASP's cells would change by as much against VASP's own.", "DD-RSH-CAM's share of exact exchange comes from the electronic permittivity in r²SCAN, and wasn't made self-consistent. Fitted to the screening in the random-phase approximation on r²SCAN's bands, its inverse range is 1.15 Å⁻¹.", "The search can still miss a lower structure. In 91 settled defects of a random sample, twelve further random starting structures at each charge that they held lowered the least energy at some Fermi level by over 0.1 eV in 11, in r²SCAN's first supercell. The median of those falls was 0.4 eV (17% of the gap), and the largest 1.9 eV. Counting unstable charges too, 27 of 424 states fell by over 0.1 eV. This record's values include no such further random structures.", "To scale any error here, 0.1 eV is 9.1% of this crystal's gap in HSE06. The tests and other runs of ours that the methods' notes cite mostly used earlier builds of the programs."], "on r²SCAN+rVV10": ["Aligned by the mean electrostatic potential, HSE06's valence-band top lies 0.23 eV below r²SCAN+rVV10's, and its conduction-band bottom 0.13 eV above r²SCAN+rVV10's, whose gap is 0.73 eV with the supercell's settings. Unless it is said below, a deep level stays put while those edges move, so its depth changes by that edge's shift.", "With r²SCAN+rVV10, VASP also relaxed the states that are stable or nearly so in a larger supercell, of 96 atoms whose images lie 15.0 Å apart, and corrected them likewise. That changed their energies by +0.09 eV at 0. In that cell they and the perfect crystal were last relaxed with four k-points in place of one, which by itself changed their energies by up to 0.02 eV. One more state was run in that cell, but at a charge of −1, a carrier that was held in the first cell didn't stay localised there by our test, which can be too strict, so its energy is less sure. The results include those changes, while the structures are the first cell's. Any other charge takes the change of the nearest one that was repeated. Counting from the valence-band top, the first cell alone gave no level in the gap.", "The defect is neutral at every Fermi level, with no level in the gap. No positive state was found to be stable in the gap (though the crossing (+2/0) lies only 0.31 eV inside the valence band). No negative state was found to be stable in the gap (though the crossing (0/−1) lies only 0.22 eV inside the conduction band).", "At a charge of 0, it has 2 Ga at 2.96 Å, 6 Sb at 2.96 to 3.28 Å and 1 Al at 3.06 Å, where Al had 4 Sb at 2.66 Å (of which 1 Sb is now 4.57 Å away), and lies 2.3 Å off the site.", "At a charge of +2 it or the atoms near it can rearrange, but the best such structure that was found misses being stable by 0.63 eV where it comes nearest: it has 4 Sb at 2.91 to 3.15 Å, where Al had 4 Sb at 2.66 Å, and lies 0.9 Å off the site.", "These energies put the crystal 4 meV per atom above its competing phases of other formulas, which is within the functional's error, so it is taken as level with them, which narrows the chemical potentials' range or fixes them.", "With the Fermi level at the valence-band top, the formation energy is 7.54 eV at a charge of −3 and 9.70 eV at −4. By these runs those charges are never stable, and in a larger cell the defect may not keep them.", "At a charge of −2, where it isn't stable, the last carriers may be the band's own, which only so small a cell holds near the defect.", "The chemical potentials rest on energies at 0 K in r²SCAN+rVV10, by our DFT code, of the elements, the host and any competing phases, each relaxed within its symmetry and searched for lower magnetic states in small cells. Those phases were picked from lists of known and predicted crystals by earlier calculations and learned potentials' estimates, so one may have been missed. Unmeasured cells that seem to be only the host with a little of the guest weren't counted.", "The formation energy depends only on the difference between the two chemical potentials, and other pairs may give the same.", "In our DFT code's runs too the 4f electrons of Gd were held in the core, which can put a potential that is counted from the metal some tenths of an eV off.", "At a charge of 0 it has moved so far that it is really an interstitial beside a vacancy."], "on HSE06": ["Our DFT code then relaxed the perfect cell and seven of the defect's structures in HSE06, on the same lattice but without dispersion forces. The perfect cell's atoms moved by up to 0.01 Å, which gained 0.00 eV, and the defect's structures were given the same moves beforehand. The valence-band top and the gap of 1.09 eV are HSE06's by our DFT code for the crystal's own cell, whose atoms were relaxed likewise, but on a k-mesh and with its symmetry kept. That hardly changed the gap.", "At each structure's end our DFT code searched for a lower electronic state, with the net spin free. The atoms were held in that search, so it can miss a state that is lower only once they have moved. For the states that count it found none more than 0.03 eV lower.", "Last, this hybrid relaxed the defect straight from each supplied structure. At 0 that gave the state that counts, whose gain on relaxing is from there.", "With r²SCAN+rVV10, VASP also relaxed the states that are stable or nearly so in a larger supercell, of 96 atoms whose images lie 15.0 Å apart, and corrected them likewise. That changed their energies by +0.09 eV at 0. In that cell they and the perfect crystal were last relaxed with four k-points in place of one, which by itself changed their energies by up to 0.02 eV. One more state was run in that cell, but at a charge of −1, a carrier that was held in the first cell didn't stay localised there by our test, which can be too strict, so its energy is less sure. HSE06 wasn't run in that cell, and its energies at those charges are given the same changes. Any other charge takes the change of the nearest one that was repeated. But the hybrid's state takes +0.06 eV at 0 instead, which is r²SCAN+rVV10's change for another of its structures or spins.", "The defect is neutral at every Fermi level, with no level found in the gap. No positive state was found to be stable in the gap (though the crossing (+2/0) lies only 0.29 eV inside the valence band). No negative state was found to be stable in the gap (though the crossing (0/−1) lies only 0.42 eV inside the conduction band).", "Counting from the valence-band top, the study from r²SCAN+rVV10's energies, in the same gap, has no level in the gap.", "At a charge of 0, it has 4 Sb at 2.96 Å, where Al had 4 Sb at 2.66 Å.", "At a charge of +2 it can rearrange, but the best such structure that was found misses being stable by 0.57 eV where it comes nearest: it has 4 Sb at 2.94 to 3.11 Å, where Al had 4 Sb at 2.66 Å, and lies 0.9 Å off the site.", "The defect's own relaxation in HSE06 gained 0.01 eV at +2, 0.01 eV at 0, 0.01 eV at −1, 0.02 eV at −2, 0.03 eV at −3 and 0.02 eV at −4."], "on DD-RSH-CAM": ["Our DFT code then relaxed the perfect cell and seven of the defect's structures in DD-RSH-CAM, on the same lattice but without dispersion forces. The perfect cell's atoms moved by up to 0.02 Å, which gained 0.02 eV, and the defect's structures were given the same moves beforehand. The valence-band top and the gap of 1.16 eV are DD-RSH-CAM's by our DFT code for the crystal's own cell, whose atoms were relaxed likewise, but on a k-mesh and with its symmetry kept. That narrowed the gap by 0.01 eV. DD-RSH-CAM's share of exact exchange falls from 100% at short range to 8% at long range, which is the inverse of the crystal's electronic permittivity, and is half way between at 0.4 Å.", "At each structure's end our DFT code searched for a lower electronic state, with the net spin free. The atoms were held in that search, so it can miss a state that is lower only once they have moved. For the states that count it found none more than 0.03 eV lower.", "Last, this hybrid relaxed the defect straight from each supplied structure. At 0 that gave the state that counts, whose gain on relaxing is from there.", "With r²SCAN+rVV10, VASP also relaxed the states that are stable or nearly so in a larger supercell, of 96 atoms whose images lie 15.0 Å apart, and corrected them likewise. That changed their energies by +0.09 eV at 0. In that cell they and the perfect crystal were last relaxed with four k-points in place of one, which by itself changed their energies by up to 0.02 eV. One more state was run in that cell, but at a charge of −1, a carrier that was held in the first cell didn't stay localised there by our test, which can be too strict, so its energy is less sure. DD-RSH-CAM wasn't run in that cell, and its energies at those charges are given the same changes. Any other charge takes the change of the nearest one that was repeated. But the hybrid's state takes +0.06 eV at 0 instead, which is r²SCAN+rVV10's change for another of its structures or spins.", "The defect is neutral at every Fermi level, with no level found in the gap. No positive state was found to be stable in the gap (though the crossing (+2/0) lies only 0.20 eV inside the valence band). No negative state was found to be stable in the gap (though the crossing (0/−1) lies only 0.23 eV inside the conduction band).", "Counting from the valence-band top, the study from r²SCAN+rVV10's energies, in HSE06's gap of 1.1 eV, has no level in the gap.", "At a charge of 0, it has 4 Sb at 2.95 Å, where Al had 4 Sb at 2.65 Å.", "At a charge of +2 it can rearrange, but the best such structure that was found misses being stable by 0.39 eV where it comes nearest: it has 4 Sb at 2.96 to 3.12 Å, where Al had 4 Sb at 2.65 Å, and lies 0.9 Å off the site.", "The defect's own relaxation in DD-RSH-CAM gained 0.01 eV at +2, 0.02 eV at 0, 0.01 eV at −1, 0.03 eV at −2, 0.03 eV at −3 and 0.02 eV at −4."]}, "run_times": ["HSE06 single point, with a search for lower states, in our DFT code (48 atoms): 212 s on 8 vCPUs (AMD EPYC).", "HSE06 relaxation, with a search for lower states, in our DFT code, 8 runs (48 atoms): 176 to 1,977 s each on 8 vCPUs (AMD EPYC, Intel Xeon).", "HSE06 band edges of the host in our DFT code, 2 runs (4 atoms): 11 to 14 s each on 16 vCPUs (Intel Xeon).", "HSE06 relaxation of the host's own cell in our DFT code (4 atoms): 20 s on 8 vCPUs (Intel Xeon).", "DD-RSH-CAM single point, with a search for lower states, in our DFT code (48 atoms): 269 s on 8 vCPUs (AMD EPYC).", "DD-RSH-CAM relaxation, with a search for lower states, in our DFT code, 8 runs (48 atoms): 201 to 2,161 s each on 8 vCPUs (AMD EPYC, Intel Xeon).", "DD-RSH-CAM band edges of the host in our DFT code, 2 runs (4 atoms): 16 s each on 16 vCPUs (Intel Xeon).", "DD-RSH-CAM relaxation of the host's own cell in our DFT code (4 atoms): 11 s on 8 vCPUs (AMD EPYC).", "HSE06 single point of a reference in our DFT code, 2 runs (1 to 2 atoms): 11 to 19 s each on 8 vCPUs (AMD EPYC).", "r²SCAN+rVV10 single point, with a search for lower states, in our DFT code, 2 runs (48 atoms): 50 to 166 s each on 8 vCPUs (AMD EPYC, Intel Xeon).", "r²SCAN+rVV10 single point of a reference in our DFT code, 2 runs (1 to 2 atoms): 3 to 6 s each on 8 vCPUs (AMD EPYC)."]}